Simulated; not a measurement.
{"formula": "As2Se2S", "space_group": "R-3m", "property": "Seebeck coefficient against doping and temperature", "of": {"carriers": "electrons"}, "method": {"name": "Boltzmann equation at a constant relaxation time, on HSE06's bands with spin–orbit coupling, as our own script fitted them to its levels and r²SCAN's", "program": "The DFT code and BoltzTraP2 26.3.1", "known_error": "In our tests on 16 doped crystals with gaps under 1 eV in r²SCAN, it missed 66 measured coefficients by 20 μV/K in the median, and nine in ten by under 70. Our checks add no k-points between the lines that a note describes, so a value can occasionally be off by several times what they show, above all where many bands cross near an edge, as in a supercell."}, "notes": ["Each mass is that of one parabolic band with as many electrons and the same conductivity or Seebeck coefficient. Those are of the electrons alone, and count the undoped crystal's own among them.", "The values without an axis are for grains of all orientations side by side.", "While one sign of carrier conducts, the coefficient depends on how the relaxation time changes with energy, and not on its length. The second set of values has scattering in proportion to the density of states, which in doped crystals missed measurements by more, nearly always falling short, and sometimes had the wrong sign.", "Doping only moves the Fermi level in the static crystal's bands, which is crude at 10²¹ per cm³. Phonon drag and polarons are left out, and whether the crystal can be so doped or so heated isn't calculated."], "caution": "Some of these results are doubtful; see the notes after them.", "structure": {"cell": {"a": 3.718, "c": 27.74}, "sites": [["As", "6c", 0, 0, 0.3924], ["Se", "6c", 0, 0, 0.2212], ["S", "3a", 0, 0, 0]], "relaxed_in": "r²SCAN+rVV10", "starting_structure": "a calculated one from the Alexandria database"}, "values": {"net_doping_per_cm3": [1e+18, 1e+19, 1e+20, 1e+21], "seebeck_coefficient_microvolt_per_K": {"300 K": [-292, -135, -85, -37], "600 K": [-447, -268, -146, -77], "900 K": [-451, -365, -209, -111]}, "seebeck_coefficient_with_scattering_by_density_of_states_microvolt_per_K": {"300 K": [-226, -60, -8, -8], "600 K": [-326, -141, -29, -15], "900 K": [-387, -215, -69, -23]}, "seebeck_coefficient_by_axis_microvolt_per_K": {"a": {"300 K": [-294, -136, -85, -35], "600 K": [-448, -268, -146, -73], "900 K": [-467, -364, -206, -106]}, "c": {"300 K": [-282, -124, -85, -56], "600 K": [-437, -261, -152, -112], "900 K": [-308, -376, -234, -153]}}, "conductivity_over_relaxation_time_1e18_per_ohm_m_s": {"300 K": [0.16, 1.4, 10, 68], "600 K": [0.12, 1.1, 9.1, 67], "900 K": [0.12, 0.95, 8.3, 66]}, "conductivity_over_relaxation_time_by_axis_1e18_per_ohm_m_s": {"a": {"300 K": [0.21, 1.9, 14, 92], "600 K": [0.16, 1.6, 12, 90], "900 K": [0.16, 1.3, 11, 86]}, "c": {"300 K": [0.046, 0.38, 2.5, 22], "600 K": [0.032, 0.3, 2.3, 23], "900 K": [0.036, 0.25, 2.2, 24]}}, "undoped_seebeck_coefficient_microvolt_per_K": {"600 K": -200, "900 K": -116}, "undoped_seebeck_coefficient_with_scattering_by_density_of_states_microvolt_per_K": {"600 K": -637, "900 K": -418}, "undoped_seebeck_coefficient_by_axis_microvolt_per_K": {"a": {"600 K": -299, "900 K": -183}, "c": {"600 K": 331, "900 K": 250}}, "undoped_conductivity_over_relaxation_time_1e18_per_ohm_m_s": {"600 K": 0.002, "900 K": 0.062}, "undoped_conductivity_over_relaxation_time_by_axis_1e18_per_ohm_m_s": {"a": {"600 K": 0.0025, "900 K": 0.078}, "c": {"600 K": 0.00096, "900 K": 0.029}}, "undoped_carriers_of_each_sign_per_cm3": {"600 K": 1.1e+16, "900 K": 4e+17}, "fermi_level_above_the_conduction_band_bottom_eV": {"300 K": [-0.02, 0.07, 0.21, 0.5], "600 K": [-0.11, 0.01, 0.18, 0.48], "900 K": [-0.24, -0.07, 0.14, 0.46]}, "conductivity_mass_in_electron_masses": {"300 K": [0.18, 0.2, 0.28, 0.41], "600 K": [0.23, 0.25, 0.31, 0.42], "900 K": [0.29, 0.3, 0.34, 0.43]}, "seebeck_mass_in_electron_masses": {"300 K": [0.21, 0.24, 0.64, 1.2], "600 K": [0.35, 0.39, 0.64, 1.3], "900 K": [0.55, 0.57, 0.74, 1.4]}, "highest_power_factor_over_relaxation_time_1e10_W_per_m_K2_s": {"300 K": 9.9, "600 K": 40, "900 K": 81}, "doping_at_that_power_factor_per_cm3": {"300 K": 7e+20, "600 K": 1e+21, "900 K": 1e+21}, "seebeck_coefficient_at_that_power_factor_microvolt_per_K": {"300 K": -44, "600 K": -77, "900 K": -111}, "with_a_coefficient_of_at_least_100_microvolt_per_K": {"highest_power_factor_over_relaxation_time_1e10_W_per_m_K2_s": {"300 K": 5.5, "600 K": 23}, "doping_at_that_power_factor_per_cm3": {"300 K": 5e+19, "600 K": 3e+20}, "seebeck_coefficient_at_that_power_factor_microvolt_per_K": {"300 K": -100, "600 K": -100}}, "gap_of_these_bands_eV": 0.8}, "ground_state": {"method": "r²SCAN+rVV10", "program": "dft", "energy_above_hull_meV_per_atom": 46, "magnetic_order": "none"}, "notes_on_the_results": {"notes": ["The bands are r²SCAN's, corrected by a fit to HSE06's own levels at 56 k-points. Near the edges the fit misses a point that is left out of it by about 4 meV, on average.", "The bands have a gap of 0.80 eV, against a gap of 0.56 eV in r²SCAN with spin–orbit coupling.", "Within 0.3 eV of their bottom, the conduction bands have minima at Γ (one valley).", "The sums count the calculated bands' states within 1.2 eV of the band edges, with BoltzTraP2's limit on the Fermi function's argument (fd._FD_XMAX) set to 60. For the second set, our script finds the mean squared velocity at each energy in bins of 0.005 meV, on up to eight randomly shifted k-meshes.", "BoltzTraP2 interpolated the bands from 827 k-points that symmetry leaves distinct, and misses further points near the edges by about 1 meV. The crystal's lattice planes lie up to 9.2 Å apart, so each k-point near a band edge was put on a line of 12 across the zone, at right angles to those planes. As a check, the sums were repeated with lines of half as many, and with a Fourier series that is smoother from one line to the next, each time with other random shifts. That changes the given tables of Seebeck coefficients and conductivities by 1% or less, with a coefficient's size taken as at least 86 μV/K and at most 500.", "The undoped crystal's own electrons and holes change the coefficient by 10 μV/K or more up to 10¹⁸ per cm³ at 900 K, and the second set's often at heavier doping and lower temperature too. Those values hang on the gap, and on giving electrons and holes the same relaxation time.", "The undoped values hang on the gap, and the coefficient above all on the assumption that electrons and holes have the same relaxation time. At 600 K they hold only for a perfect crystal, since a real one's defects can outnumber so few carriers. At 300 K so few carriers cross the gap that they aren't given.", "The highest power factor is sought among the dopings of 10¹⁷ to 10²¹ per cm³ that give the coefficient the carriers' own sign, and leave the Fermi level within 0.5 eV of the gap. At 600 and 900 K it is still rising at one of those limits. At 300 and 600 K its coefficient is under 100 μV/K in size, so the carriers' own conduction of heat would leave a poor thermoelectric.", "The remaining notes are on the crystal's structure and ground state.", "Another structure of this formula, one from our own calculations in space group P1, lies 44 meV per atom below the crystal.", "At its size, the gap in r²SCAN+rVV10 is typically 20 to 40% too narrow, by our tests, and can be under half the real one."]}, "run_times": {"this_property": ["r²SCAN single point, 2 runs (5 atoms): 4 s (100 k-points) and 10 s (432 k-points) on 4 vCPUs.", "r²SCAN single point with band energies, 3 runs (5 atoms, 338 k-points): from 8 s (bands at 24 k-points) to 20 s (bands at 126 k-points) on 4 vCPUs (AMD EPYC), summing to 37 s.", "r²SCAN+SOC single point with band energies, 3 runs (5 atoms, 200 k-points): from 9 s (bands at 49 k-points) to 15 s (bands at 183 k-points) on 16 vCPUs (AMD EPYC), summing to 38 s.", "r²SCAN+SOC single point with band energies, 4 runs (5 atoms, 200 k-points): from 11 s (bands at 5 k-points) to 20 s (bands at 10 k-points) on 4 vCPUs, summing to 59 s.", "Gaussian-process model of a hybrid's correction to the bands, 3 runs: 1 s each on 4 vCPUs (Intel Xeon), summing to 3 s.", "HSE06+SOC single point with band energies, 2 runs (5 atoms, 50 k-points, light settings): 42 s (bands at 26 k-points) and 45 s (bands at 20 k-points) on 16 vCPUs (AMD EPYC).", "r²SCAN+SOC single point with band energies, 3 runs (5 atoms, 200 k-points): from 24 s to 27 s (both of those: bands at 170 k-points) on 16 vCPUs (Intel Xeon), summing to 77 s.", "BoltzTraP2, band interpolation and Boltzmann transport, 3 runs (5 atoms, 5 bands): from 28 s to 56 s (both of those: 827 irreducible k-points) on 4 vCPUs (AMD EPYC), summing to 2.3 min.", "BoltzTraP2, band interpolation and search for valleys (5 atoms, 5 bands, 324 irreducible k-points): 20 s on 4 vCPUs (AMD EPYC).", "Together these used 72 vCPU-minutes."]}}